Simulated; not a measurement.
{"formula": "CrHf3S8", "space_group": "R-3m", "property": "magnetic ground state among collinear orders", "method": {"name": "r²SCAN+rVV10", "program": "dft", "known_error": "On metals of V to Ni other than oxides and halides in our tests, it told rightly whether a magnet has a net moment or is an antiferromagnet in 82 of 96, made strong magnets' net moments 14% too large on average, and gave moments to 13 of 22 that have no magnetic order. Its competing phases and elements may have used any of our builds. Put on one zero, their energies agreed within 0.13 meV per atom in nine of ten, but about one magnetic run in fifty ended in another state."}, "notes": ["The moments are spins alone, and a site's is that within a sphere whose radius is about 0.4 of its atom's shortest bond.", "A label such as S2 counts that element's sites, in the structure's order.", "The values with spin–orbit coupling rest on a further run, with no atom moved and the spins started along c. All the others leave it out.", "Plain r²SCAN's moments in the antiferromagnetic metals that we tested were about right where the measured ones are large, but 1 to 2 μB too high where those are about 2 μB or less. Plain r²SCAN also gives moments, small or large, to many metals that have no magnetic order.", "Without a U, r²SCAN+rVV10 can turn an insulating sulfide or selenide with moments into a metal, as r²SCAN did GaV₄S₈ in our tests, though most such metals had no gap in HSE06 either."], "caution": "Some of these results are doubtful; see the notes after them.", "values": {"magnetic_order": "antiferromagnetic", "kind_of_order_is_decided_in_this_method": false, "net_moment_μB_per_formula_unit": 0.0, "site_moments_μB": {"Cr": [2.63, -2.63], "S2": [0.04, -0.04]}, "with_spin_orbit": {"sizes_of_spin_moments_μB": {"Cr": 2.62}}, "without_it_on_the_same_k_points": {"sizes_of_spin_moments_μB": {"Cr": 2.62}}, "list_of_orders": [{"order": "the ground state's order (spins opposed in none of the Cr–Cr pairs at 7.13 Å and all at 7.17 Å)", "energy_meV_per_magnetic_atom": -4.0}, {"order": "parallel spins", "energy_meV_per_magnetic_atom": 0}, {"order": "spins opposed in 2/3 of the Cr–Cr pairs at 7.13 Å and half at 7.17 Å", "energy_meV_per_magnetic_atom": 9.5}, {"order": "spins opposed in 2/3 of the Cr–Cr pairs at 7.13 Å and 2/3 at 7.17 Å", "energy_meV_per_magnetic_atom": 10.1}]}, "structure": {"cell": {"a": 7.136, "c": 17.612}, "sites": [["Cr", "3a", 0, 0, 0], ["Hf", "9e", 0.5, 0, 0], ["S", "6c", 0, 0, 0.25], ["S", "18h", 0.1605, 0.8395, 0.08]], "relaxed_in": "r²SCAN+rVV10", "starting_structure": "a calculated one from the Alexandria database"}, "ground_state": {"method": "r²SCAN+rVV10", "program": "dft", "energy_above_hull_meV_per_atom": 92}, "notes_on_the_results": {"notes": ["By their coarse meshes of k-points, the list's energies can be several meV off.", "The magnetic order is undecided, since the lowest states are too close to rank with confidence. One of them has a net moment of 2.5 μB per formula unit, and the values are for another. Spins are parallel out to 7.14 Å, and opposed in all of the Cr–Cr pairs at 7.17 Å and in all at 10.12 Å. The spins form alternating (001) layers, 5.9 Å apart. With its spins parallel, the net moment is 2.52 μB per formula unit, which counts the spin outside the spheres too.", "This is the lowest state found from 12 collinear starts. The list's distances and energies, per Cr, are from rougher runs with fewer k-points, on the structure relaxed from parallel spins. With the two compared states relaxed and with the full k-points, this state lies 1.1 meV per Cr below parallel spins. The list leaves out further states, from +10.7 up.", "The ground state's Fermi level lies about 0.3 eV below a gap of about 1.3 eV, with 2 holes between them for every 24 atoms."]}}